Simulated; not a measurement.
{"formula": "TeSe2", "space_group": "P2", "property": "band gap", "method": {"name": "HSE06, without phonons or spin–orbit coupling, but for the values that name the coupling", "program": "dft", "known_error": "In our tests on 27 semiconductors to which it gave under 1 eV, HSE06 missed the measured gap by 0.2 eV on average."}, "notes": ["HSE06's band edges were sought on its k-mesh, at points where the ground state's bands lie at or near their edges, and where its own levels pointed to a narrower gap. So a place that symmetry doesn't fix is usually taken from those bands, and is only rough.", "The change that spin–orbit coupling makes to the gap is from HSE06 made self-consistent with it.", "In our tests on 16 gaps under 4 eV, HSE06 with the coupling was 0.2 eV narrower than measured on average, and it can be 1 eV narrower in an ionic crystal.", "Coordinates of k are in the reciprocal axes of the conventional cell."], "caution": "The crystal's structure or ground state is in some doubt; see the notes after the results.", "values": {"band_gap_eV": 0.87, "gap_type": "indirect", "valence_top_at": "near k = (0.4, 0.5, −0.2)", "conduction_bottom_at": "near k = (0.5, 0.34, 0)", "least_direct_gap_eV": 1.03, "least_direct_gap_at": "near k = (0.5, 0.32, 0)", "band_gap_with_spin_orbit_eV": 0.72, "least_direct_gap_with_spin_orbit_eV": 0.85}, "structure": {"cell": {"a": 5.321, "b": 4.374, "c": 7.537, "beta": 90.73}, "sites": [["Te", "2e", 0.3282, 0, 0.1357], ["Se", "1a", 0, 0.6249, 0], ["Se", "1b", 0, 0.1876, 0.5], ["Se", "2e", 0.334, 0.5198, 0.61]], "relaxed_in": "r²SCAN+rVV10", "starting_structure": "a calculated one from the Alexandria database"}, "ground_state": {"method": "r²SCAN+rVV10", "program": "dft", "energy_above_hull_meV_per_atom": 30, "band_gap_eV": 0.49, "band_gap_with_spin_orbit_eV": 0.37, "magnetic_order": "none"}, "notes_on_the_results": {"notes": ["The remaining notes are on the crystal's structure and ground state.", "The crystal's relaxation moved far from the starting structure.", "The crystal's relaxation began in space group P1 with 6 atoms in the primitive cell, and ended within 0.03 Å of the higher symmetry of space group P2.", "The crystal lies 30 meV per atom above another structure of this formula, one from the Materials Project in space group C2."]}, "run_times": {"this_property": ["HSE06 single point with band energies, 2 runs (6 atoms): 13 s (24 k-points, bands at 4 k-points) and 28 s (90 k-points, bands at 11 k-points) on 16 vCPUs (AMD EPYC).", "HSE06+SOC single point with band energies (6 atoms, 24 k-points, bands at 4 k-points): 98 s on 16 vCPUs (AMD EPYC).", "Together these used 37 vCPU-minutes."]}}